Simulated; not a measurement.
{"formula": "LiTlOsBr6", "space_group": "P-31c", "property": "relaxed structure and formation energy", "method": {"name": "r²SCAN+rVV10", "program": "our DFT code"}, "notes": ["A learned potential took the relaxation's first steps, and DFT finished it. No distortion of lower symmetry was looked for, except any that an order of spins or orbitals brings, so the crystal may be unstable against one.", "The values with spin–orbit coupling rest on a further run, with no atom moved and the spins started along c. All the others leave it out. In our tests on six compounds, our DFT code and VASP differed by 0.01 eV per atom on average in the coupling's effect on the formation energy.", "The hull is built from a list of measured and predicted phases of these elements, in the same method. Most of those were relaxed by a learned potential and then loosely by DFT, which in a few left the potential's cell as it was.", "In our tests the cohesive energies of 22 transition metals missed by 0.4 eV per atom on average, and a compound carries its elements' errors in proportion.", "Without spin–orbit coupling, which lowers free atoms of Tl, Pb, Bi and Po, the cohesive energy is too high.", "The formation energy is relative to bcc Li, hcp Tl, hcp Os and solid Br₂.", "Our list of phases has no other structure of this formula, so none was compared.", "Its two gaps alone don't show whether spin–orbit coupling has inverted the bands.", "Without a U, the gap in r²SCAN+rVV10 of a compound with moments on an open d shell can be several times too narrow.", "With spin–orbit coupling a gap in r²SCAN+rVV10 is usually too narrow, unless the bands are inverted, so it needn't be nearer the real one than the gap without.", "The magnetic orders were compared without spin–orbit coupling, which is strong on Os, and can change which is lowest.", "r²SCAN+rVV10 can choose the wrong magnetic order, or give one to a crystal that really has none."], "values": {"formation_energy_eV_per_atom": -0.682, "energy_above_hull_meV_per_atom": 64, "cohesive_energy_eV_per_atom": 3.07, "band_gap_eV": 0.45, "gap_is_direct": false, "least_direct_gap_eV": 0.5, "density_g_per_cm3": 5.44, "volume_Å3_per_atom": 29.9, "magnetic_order": "antiferromagnetic", "kind_of_order_is_decided_in_this_method": true, "net_moment_μB_per_formula_unit": 0.0, "formation_energy_with_spin_orbit_eV_per_atom": -0.665, "band_gap_with_spin_orbit_eV": 0.05, "dimensions_of_bonding": 3, "is_polar": false, "nearest_neighbours_Å": {"Os–Br": 2.49, "Li–Br": 2.67, "Tl–Br": 3.19}, "neighbours": {"Li": "6 Br at 2.67 Å [LiBr₆ octahedron, angles 78 to 97°]", "Tl": "6 Br at 3.19 Å [TlBr₆ octahedron, angles 87 to 93°]", "Os": "6 Br at 2.49 Å [OsBr₆ octahedron, angles 85 to 97°]", "Br": "1 Os at 2.49 Å, 1 Li at 2.67 Å and 1 Tl at 3.19 Å"}, "shortest_distances_of_other_pairs_Å": {"Li–Os": 3.9}, "lowest_mixture_of_other_formulas": [{"formula": "Tl2OsBr6", "space_group": "P4/mnc", "share_of_atoms": 0.5, "formation_energy_eV_per_atom": -0.6, "structure_is_from": "OQMD"}, {"formula": "OsBr4", "space_group": "Cmmm", "share_of_atoms": 0.278, "formation_energy_eV_per_atom": -0.218, "structure_is_by_analogy": true}, {"formula": "LiBr", "space_group": "Fm-3m", "share_of_atoms": 0.222, "formation_energy_eV_per_atom": -1.736, "structure_is_from": "the Materials Project"}], "energy_above_that_mixture_meV_per_atom": 64}, "structure": {"cell": {"a": 6.758, "c": 13.608}, "sites": [["Li", "2c", "1/3", "2/3", 0.25], ["Tl", "2b", 0, 0, 0], ["Os", "2d", "2/3", "1/3", 0.25], ["Br", "12i", 0.0205, 0.3847, 0.6425]], "relaxed_in": "r²SCAN+rVV10", "before_relaxation": {"source": "a calculated one from the Alexandria database", "space_group": "P-31c", "cell": {"a": 6.874, "c": 14.27}, "sites": [["Li", "2c", "1/3", "2/3", 0.25], ["Tl", "2b", 0, 0, 0], ["Os", "2d", "2/3", "1/3", 0.25], ["Br", "12i", 0.0245, 0.3819, 0.6483]]}}, "notes_on_the_results": {"notes": ["Through its 6 Br, Li shares edges with 3 Os, and corners with 6 Tl. Through its 6 Br, Tl shares corners with 6 Li and 6 Os. Through its 6 Br, Os shares edges with 3 Li, and corners with 6 Tl.", "The band gap is indirect, from a point near k = (0.66, −0.33, 0.26) to A. The least direct gap lies at a point near k = (0.33, 0.25, 0.5). Here k is in the reciprocal axes of the conventional cell."], "on_the_method": {"known_error": "On compounds with a large volume per atom in our tests, it missed measured formation enthalpies by 0.06 eV per atom and volumes by 1.7% on average. Its competing phases and elements may have used any of our builds. Put on one zero, their energies agreed within 0.13 meV per atom in nine of ten, but about one magnetic run in fifty ended in another state."}}, "run_times": {"relaxation_and_ground_state": ["The learned potential PET-MAD, first guess at the structure, which DFT may not use (18 atoms): 13 s on 4 vCPUs (Intel Xeon).", "Our DFT code, r²SCAN+rVV10 single point, 2 runs (18 atoms): 21 s (48 k-points, light settings) and 52 s (32 k-points, spin-polarised) on 4 vCPUs (Intel Xeon).", "Our DFT code, r²SCAN+rVV10 single point, 9 runs (spin-polarised): from 7 s (18 atoms, 48 k-points, light settings) to 39 s (36 atoms, 24 k-points, light settings) on 16 vCPUs, summing to 2.9 min.", "Our DFT code, r²SCAN+rVV10 relaxation, 3 runs (18 atoms, spin-polarised): from 12 s (75 k-points, 2 steps) to 36 s (75 k-points, 5 steps) on 16 vCPUs (Intel Xeon), summing to 80 s.", "Our DFT code, r²SCAN+rVV10 single point with band energies, 4 runs (18 atoms, spin-polarised): from 12 s (32 k-points, bands at 10 k-points) to 54 s (75 k-points, bands at 28 k-points) on 16 vCPUs (Intel Xeon), summing to 2.6 min.", "Our DFT code, r²SCAN+rVV10+SOC single point with band energies, 2 runs (18 atoms, 32 k-points): 34 s (with a search for the band edges over many further k-points) and 37 s (bands at 10 k-points) on 16 vCPUs (Intel Xeon).", "Together these used 2.2 vCPU-hours."]}}